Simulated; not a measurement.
{"material": "amorphous BaO on GaP", "family": "amorphous insulators on silicon, germanium and other cubic channels", "design": {"channel": "GaP", "host": "Ba", "guest": null, "share": 0.5, "nitrogen": 0}, "what": "one periodic stack of amorphous BaO and GaP(001), with two interfaces", "formula": "Ba51Ga48O63P40", "method": "A stack is periodic, with two abrupt interfaces on GaP(001), and has no native oxide, interlayer, hydrogen or fixed charge. Both of the channel's faces end in Ga. The insulator has just enough extra anions to take the electrons of the faces' cut bonds. The insulator was melted and quenched between the faces by the learned potential PET-MAD, with every mass set to 25 u, under restraints that keep the channel whole, its back bonds free of anions, the anions apart and the film unpolarised. Then r²SCAN relaxed it for up to about eight steps at one k-point, with the channel's inner planes held, and lined up the two sides by the potentials at their atoms. The insulator's edges are medians over 6 cells of the glass alone, which PET-MAD quenched and r²SCAN relaxed. They are from PBE0 with 1/ε∞ of exact exchange, in one snapshot of PET-MAD's zero-point and 300 K vibrations. The channel's edges are HSE06's at r²SCAN's lattice, with the valence edge raised as spin–orbit coupling raises r²SCAN's. The code is our DFT code, but for the channel's lattice and spin–orbit shift and the glass's ε∞, which are VASP's.", "check_against_measurements": {"summary": "This method failed its check, against internal photoemission from one group on 12 channels and photoemission from seven groups on silicon. Between channels, a change in the insulator's conduction edge over the channel's valence edge was 0.68 eV off (root mean square), where 0.5 was allowed and predicting no change gives 0.70. A change of insulator was 0.69 eV off for electrons, against 0.64, and 0.87 for holes, against 0.92. Without silica, both were about twice as far off as predicting no change. Against internal photoemission, the conduction edges of insulators other than silica lay 0.5 eV too low on silicon, on average, and 0.5 eV too high on germanium. Barriers for holes were 0.7 eV too high on average, and Al₂O₃'s and HfO₂'s on silicon 0.9 to 2.3 eV too high. Nine of the alloy channels weren't compared, SiGe among them. The channel's gap, which the barrier for electrons subtracts, is unchecked, as are the density, the permittivity and the bonds.", "properties": {}}, "caveats": ["The potential feels no long-range field, and it sets where the ions near the interface end up, and so the interface's dipole. Melting eight pairs again in r²SCAN moved their mean barriers by up to 0.7 eV, and the standard errors leave that out.", "A stack has a gap if r²SCAN gives it over 0.3 eV at its one k-point. The others are averaged in, and the mean is unsound if they are the majority.", "By our own rule, a cell is partly crystallised if its cations' strongest Bragg peak is over half a perfect crystal's. Glassy ones have 0.15 to 0.4 of it, and some lie between.", "The hybrid's gaps of these glasses can miss those of real films by about 2 eV either way. Silica's is 9.9 eV against a measured 8.9 (Afanas'ev and Stesmans, 2000)."], "this_stack": {"electron_barrier_ev": -0.087, "hole_barrier_ev": 1.547, "r2scan_gap_at_one_k_point_ev": 1.738}, "mean_of_all_stacks": {"electron_barrier_ev": 0.164, "hole_barrier_ev": 1.295, "percent_with_a_gap": 100.0}, "partly_crystallised": false, "strongest_bragg_peak_of_the_cations": 0.244, "mean_atom_of_the_channel_faces": {"bonds_to_insulator_anions": 2.0, "bonds_to_insulator_cations": 0.0, "bonds_along_the_face": 0.0, "share_with_under_four_bonds": 0.0}, "largest_force_left_ev_angstrom": 0.335, "quench_ps": 13.8, "structure_from_learned_potential": {"lattice_angstrom": [[10.9, 0.0, 0.0], [0.0, 10.9, 0.0], [0.0, 0.0, 39.744]], "sites_fractional": [["Ga", 0.9866, 0.9947, 0.343], ["Ga", 0.2766, 0.2594, 0.3476], ["Ga", 0.0129, 0.5161, 0.3356], ["Ga", 0.2377, 0.7422, 0.3358], ["Ga", 0.4609, 0.9665, 0.3454], ["Ga", 0.7907, 0.2853, 0.345], ["Ga", 0.4943, 0.4955, 0.3406], ["Ga", 0.7737, 0.766, 0.3487], ["P", 0.1348, 0.3681, 0.3101], ["P", 0.3739, 0.1198, 0.3108], ["P", 0.1183, 0.8814, 0.3071], ["P", 0.3752, 0.6216, 0.3061], ["P", 0.6363, 0.3785, 0.3102], ["P", 0.8756, 0.1322, 0.3096], ["P", 0.6223, 0.8696, 0.3137], ["P", 0.8727, 0.6367, 0.3078], ["Ga", 0.003, 0.2503, 0.2746], ["Ga", 0.2497, 0.0019, 0.2742], ["Ga", 0.9994, 0.7537, 0.2732], ["Ga", 0.2501, 0.4963, 0.2736], ["Ga", 0.5038, 0.2493, 0.2761], ["Ga", 0.7459, 0.0006, 0.2765], ["Ga", 0.5039, 0.7513, 0.2748], ["Ga", 0.7524, 0.504, 0.2743], ["P", 0.125, 0.125, 0.24], ["P", 0.375, 0.375, 0.24], ["P", 0.125, 0.625, 0.24], ["P", 0.375, 0.875, 0.24], ["P", 0.625, 0.125, 0.24], ["P", 0.875, 0.375, 0.24], ["P", 0.625, 0.625, 0.24], ["P", 0.875, 0.875, 0.24], ["Ga", 0.0, 0.0, 0.2057], ["Ga", 0.25, 0.25, 0.2057], ["Ga", 0.0, 0.5, 0.2057], ["Ga", 0.25, 0.75, 0.2057], ["Ga", 0.5, 0.0, 0.2057], ["Ga", 0.75, 0.25, 0.2057], ["Ga", 0.5, 0.5, 0.2057], ["Ga", 0.75, 0.75, 0.2057], ["P", 0.125, 0.375, 0.1714], ["P", 0.375, 0.125, 0.1714], ["P", 0.125, 0.875, 0.1714], ["P", 0.375, 0.625, 0.1714], ["P", 0.625, 0.375, 0.1714], ["P", 0.875, 0.125, 0.1714], ["P", 0.625, 0.875, 0.1714], ["P", 0.875, 0.625, 0.1714], ["Ga", 0.0, 0.25, 0.1371], ["Ga", 0.25, 0.0, 0.1371], ["Ga", 0.0, 0.75, 0.1371], ["Ga", 0.25, 0.5, 0.1371], ["Ga", 0.5, 0.25, 0.1371], ["Ga", 0.75, 0.0, 0.1371], ["Ga", 0.5, 0.75, 0.1371], ["Ga", 0.75, 0.5, 0.1371], ["P", 0.125, 0.125, 0.1028], ["P", 0.375, 0.375, 0.1028], ["P", 0.125, 0.625, 0.1028], ["P", 0.375, 0.875, 0.1028], ["P", 0.625, 0.125, 0.1028], ["P", 0.875, 0.375, 0.1028], ["P", 0.625, 0.625, 0.1028], ["P", 0.875, 0.875, 0.1028], ["Ga", 0.001, 0.9992, 0.0691], ["Ga", 0.2521, 0.25, 0.0685], ["Ga", 0.0024, 0.4984, 0.0647], ["Ga", 0.2484, 0.7431, 0.0681], ["Ga", 0.5015, 0.9993, 0.0714], ["Ga", 0.755, 0.2543, 0.0679], ["Ga", 0.5008, 0.4995, 0.068], ["Ga", 0.7519, 0.7489, 0.0687], ["P", 0.1424, 0.368, 0.0283], ["P", 0.3832, 0.1215, 0.0375], ["P", 0.1235, 0.871, 0.0352], ["P", 0.3707, 0.6157, 0.0326], ["P", 0.633, 0.3813, 0.0324], ["P", 0.886, 0.1319, 0.034], ["P", 0.6225, 0.8789, 0.0377], ["P", 0.8709, 0.6327, 0.0298], ["Ga", 0.0574, 0.2008, 0.9984], ["Ga", 0.2714, 0.984, 0.0054], ["Ga", 0.9718, 0.7904, 0.9982], ["Ga", 0.3041, 0.4551, 0.9927], ["Ga", 0.515, 0.233, 0.0035], ["Ga", 0.74, 0.013, 0.006], ["Ga", 0.4866, 0.7656, 0.0051], ["Ga", 0.7102, 0.5465, 0.9963], ["O", 0.9983, 0.2309, 0.9564], ["Ba", 0.2863, 0.4614, 0.6455], ["Ba", 0.7218, 0.4797, 0.4075], ["O", 0.2816, 0.2415, 0.8657], ["Ba", 0.4293, 0.9479, 0.7388], ["O", 0.097, 0.45, 0.5369], ["Ba", 0.752, 0.7592, 0.9362], ["O", 0.0113, 0.5535, 0.701], ["Ba", 0.2887, 0.5301, 0.4025], ["O", 0.0772, 0.43, 0.7802], ["O", 0.8479, 0.9068, 0.9833], ["O", 0.1013, 0.5094, 0.4405], ["O", 0.5399, 0.0493, 0.837], ["Ba", 0.6264, 0.5372, 0.5946], ["Ba", 0.4971, 0.3009, 0.8473], ["O", 0.728, 0.6872, 0.5486], ["O", 0.5039, 0.011, 0.3885], ["O", 0.9879, 0.7784, 0.7703], ["Ba", 0.7758, 0.4394, 0.8628], ["O", 0.8849, 0.8815, 0.3631], ["O", 0.2553, 0.8683, 0.7907], ["Ba", 0.723, 0.2135, 0.5908], ["O", 0.1275, 0.6281, 0.3589], ["Ba", 0.081, 0.9743, 0.7557], ["O", 0.3022, 0.5741, 0.7126], ["O", 0.3769, 0.8741, 0.9825], ["O", 0.051, 0.8749, 0.4482], ["O", 0.5832, 0.1372, 0.7376], ["Ba", 0.4232, 0.2609, 0.535], ["Ba", 0.2582, 0.5767, 0.5669], ["O", 0.2426, 0.8241, 0.8764], ["O", 0.6329, 0.1845, 0.6511], ["Ba", 0.5268, 0.6353, 0.7011], ["O", 0.6282, 0.8477, 0.7169], ["O", 0.6018, 0.3747, 0.4556], ["O", 0.0299, 0.772, 0.9553], ["O", 0.7468, 0.2372, 0.3875], ["Ba", 0.7809, 0.2777, 0.9495], ["O", 0.398, 0.3707, 0.3576], ["Ba", 0.0015, 0.9957, 0.9363], ["O", 0.3158, 0.3282, 0.5897], ["O", 0.6532, 0.2749, 0.8947], ["Ba", 0.1913, 0.7002, 0.483], ["O", 0.9521, 0.8938, 0.6853], ["Ba", 0.1662, 0.3209, 0.9198], ["O", 0.0382, 0.0633, 0.3821], ["Ba", 0.6821, 0.079, 0.789], ["O", 0.0278, 0.0426, 0.824], ["O", 0.2538, 0.2235, 0.3928], ["Ba", 0.8611, 0.4123, 0.6693], ["Ba", 0.0106, 0.8831, 0.594], ["Ba", 0.7462, 0.0377, 0.6915], ["Ba", 0.5081, 0.2349, 0.4046], ["Ba", 0.1255, 0.3369, 0.4841], ["O", 0.2001, 0.134, 0.5239], ["Ba", 0.8279, 0.0215, 0.4192], ["O", 0.239, 0.9355, 0.7062], ["Ba", 0.0932, 0.2769, 0.8283], ["O", 0.3424, 0.8463, 0.3605], ["Ba", 0.7427, 0.2461, 0.4911], ["O", 0.9494, 0.2154, 0.4616], ["O", 0.7862, 0.9921, 0.9119], ["O", 0.6126, 0.3884, 0.5447], ["Ba", 0.1522, 0.3758, 0.7213], ["Ba", 0.2533, 0.745, 0.9372], ["O", 0.545, 0.5269, 0.8659], ["O", 0.1048, 0.8239, 0.539], ["Ba", 0.8474, 0.724, 0.7222], ["Ba", 0.5844, 0.5775, 0.5064], ["O", 0.9004, 0.4169, 0.3605], ["Ba", 0.4028, 0.1385, 0.6239], ["Ba", 0.8305, 0.1261, 0.8626], ["Ba", 0.8502, 0.3791, 0.7583], ["O", 0.741, 0.0156, 0.4805], ["O", 0.9507, 0.2307, 0.7102], ["Ba", 0.5168, 0.5, 0.9296], ["O", 0.7043, 0.4828, 0.7144], ["O", 0.1861, 0.0312, 0.6068], ["Ba", 0.9348, 0.5763, 0.5671], ["O", 0.4203, 0.3366, 0.9765], ["O", 0.1143, 0.6599, 0.6128], ["Ba", 0.2269, 0.9719, 0.4101], ["O", 0.5443, 0.7958, 0.909], ["O", 0.7553, 0.2865, 0.8131], ["O", 0.1673, 0.0821, 0.9801], ["O", 0.753, 0.7084, 0.3922], ["Ba", 0.303, 0.9369, 0.5498], ["O", 0.2735, 0.5149, 0.9502], ["O", 0.8293, 0.4239, 0.6058], ["Ba", 0.532, 0.3085, 0.6981], ["Ba", 0.5614, 0.0285, 0.917], ["Ba", 0.9951, 0.0011, 0.5006], ["Ba", 0.6857, 0.9229, 0.5371], ["Ba", 0.3078, 0.0128, 0.8423], ["O", 0.2989, 0.2573, 0.6754], ["Ba", 0.1793, 0.6404, 0.7645], ["O", 0.6286, 0.121, 0.9817], ["O", 0.8669, 0.0498, 0.564], ["Ba", 0.4708, 0.737, 0.8556], ["Ba", 0.9888, 0.7083, 0.4101], ["Ba", 0.1023, 0.2299, 0.5741], ["Ba", 0.0616, 0.8236, 0.8331], ["Ba", 0.0254, 0.2843, 0.4027], ["O", 0.3916, 0.6821, 0.5256], ["O", 0.7464, 0.5056, 0.9524], ["O", 0.5918, 0.6629, 0.9806], ["O", 0.5282, 0.5611, 0.3819], ["Ba", 0.1368, 0.7322, 0.6745], ["O", 0.9648, 0.3106, 0.8802], ["O", 0.5147, 0.0823, 0.563], ["Ba", 0.1149, 0.0783, 0.6721], ["O", 0.4933, 0.5319, 0.6464], ["O", 0.321, 0.7339, 0.4329], ["Ba", 0.5207, 0.7829, 0.4073]]}, "structure_after_r2scan": {"lattice_angstrom": [[10.9, 0.0, 0.0], [0.0, 10.9, 0.0], [0.0, 0.0, 39.744]], "sites_fractional": [["Ga", 0.9831, 0.9954, 0.3429], ["Ga", 0.2696, 0.2603, 0.3464], ["Ga", 0.0139, 0.5167, 0.3365], ["Ga", 0.2398, 0.7443, 0.3364], ["Ga", 0.4662, 0.9689, 0.3452], ["Ga", 0.7888, 0.2908, 0.3439], ["Ga", 0.4907, 0.4947, 0.3409], ["Ga", 0.7698, 0.762, 0.3469], ["P", 0.1323, 0.3696, 0.3093], ["P", 0.3742, 0.1209, 0.3108], ["P", 0.1185, 0.8828, 0.3075], ["P", 0.3751, 0.6231, 0.3061], ["P", 0.6336, 0.3807, 0.3097], ["P", 0.874, 0.134, 0.3094], ["P", 0.6212, 0.8689, 0.3124], ["P", 0.8737, 0.6346, 0.3074], ["Ga", 0.0019, 0.2503, 0.2743], ["Ga", 0.2506, 0.0022, 0.2743], ["Ga", 0.0, 0.7541, 0.2733], ["Ga", 0.2502, 0.4967, 0.2735], ["Ga", 0.5032, 0.2495, 0.276], ["Ga", 0.746, 0.0004, 0.2763], ["Ga", 0.5029, 0.7512, 0.2743], ["Ga", 0.7521, 0.5035, 0.2739], ["P", 0.125, 0.125, 0.24], ["P", 0.375, 0.375, 0.24], ["P", 0.125, 0.625, 0.24], ["P", 0.375, 0.875, 0.24], ["P", 0.625, 0.125, 0.24], ["P", 0.875, 0.375, 0.24], ["P", 0.625, 0.625, 0.24], ["P", 0.875, 0.875, 0.24], ["Ga", 0.0, 0.0, 0.2057], ["Ga", 0.25, 0.25, 0.2057], ["Ga", 0.0, 0.5, 0.2057], ["Ga", 0.25, 0.75, 0.2057], ["Ga", 0.5, 0.0, 0.2057], ["Ga", 0.75, 0.25, 0.2057], ["Ga", 0.5, 0.5, 0.2057], ["Ga", 0.75, 0.75, 0.2057], ["P", 0.125, 0.375, 0.1714], ["P", 0.375, 0.125, 0.1714], ["P", 0.125, 0.875, 0.1714], ["P", 0.375, 0.625, 0.1714], ["P", 0.625, 0.375, 0.1714], ["P", 0.875, 0.125, 0.1714], ["P", 0.625, 0.875, 0.1714], ["P", 0.875, 0.625, 0.1714], ["Ga", 0.0, 0.25, 0.1371], ["Ga", 0.25, 0.0, 0.1371], ["Ga", 0.0, 0.75, 0.1371], ["Ga", 0.25, 0.5, 0.1371], ["Ga", 0.5, 0.25, 0.1371], ["Ga", 0.75, 0.0, 0.1371], ["Ga", 0.5, 0.75, 0.1371], ["Ga", 0.75, 0.5, 0.1371], ["P", 0.125, 0.125, 0.1028], ["P", 0.375, 0.375, 0.1028], ["P", 0.125, 0.625, 0.1028], ["P", 0.375, 0.875, 0.1028], ["P", 0.625, 0.125, 0.1028], ["P", 0.875, 0.375, 0.1028], ["P", 0.625, 0.625, 0.1028], ["P", 0.875, 0.875, 0.1028], ["Ga", 0.0001, 0.9996, 0.0688], ["Ga", 0.2505, 0.251, 0.0682], ["Ga", 0.0017, 0.4983, 0.0645], ["Ga", 0.2473, 0.743, 0.068], ["Ga", 0.4999, 0.0007, 0.0714], ["Ga", 0.7552, 0.2544, 0.0678], ["Ga", 0.5, 0.4997, 0.0678], ["Ga", 0.7513, 0.7491, 0.0685], ["P", 0.1382, 0.3664, 0.028], ["P", 0.3804, 0.1218, 0.0372], ["P", 0.1209, 0.8695, 0.0348], ["P", 0.3678, 0.6151, 0.0326], ["P", 0.6321, 0.3811, 0.0326], ["P", 0.885, 0.1317, 0.0337], ["P", 0.6204, 0.8793, 0.0378], ["P", 0.8696, 0.6324, 0.0298], ["Ga", 0.0537, 0.1989, 0.9968], ["Ga", 0.2679, 0.9842, 0.0051], ["Ga", 0.9656, 0.7921, 0.9975], ["Ga", 0.2988, 0.4538, 0.9925], ["Ga", 0.5128, 0.2343, 0.0034], ["Ga", 0.7366, 0.0141, 0.0057], ["Ga", 0.484, 0.7661, 0.0051], ["Ga", 0.7077, 0.5457, 0.9965], ["O", 0.9917, 0.2286, 0.955], ["Ba", 0.2379, 0.4698, 0.644], ["Ba", 0.7251, 0.4809, 0.408], ["O", 0.249, 0.2446, 0.865], ["Ba", 0.373, 0.9346, 0.741], ["O", 0.0553, 0.4624, 0.5431], ["Ba", 0.7476, 0.7559, 0.9367], ["O", 0.9416, 0.5491, 0.7029], ["Ba", 0.2805, 0.5268, 0.4038], ["O", 0.032, 0.4279, 0.7796], ["O", 0.8428, 0.9072, 0.9828], ["O", 0.0842, 0.5283, 0.4399], ["O", 0.5103, 0.0367, 0.8423], ["Ba", 0.5694, 0.5472, 0.59], ["Ba", 0.4713, 0.3019, 0.8496], ["O", 0.6928, 0.7021, 0.5492], ["O", 0.5246, 0.0126, 0.3871], ["O", 0.9368, 0.7711, 0.7759], ["Ba", 0.7481, 0.4461, 0.8613], ["O", 0.8775, 0.8809, 0.3604], ["O", 0.2108, 0.8656, 0.7914], ["Ba", 0.6838, 0.219, 0.5886], ["O", 0.1278, 0.6301, 0.3591], ["Ba", 0.0169, 0.9709, 0.7541], ["O", 0.2418, 0.5778, 0.7107], ["O", 0.3764, 0.8765, 0.9822], ["O", 0.0668, 0.8802, 0.4503], ["O", 0.5247, 0.1241, 0.742], ["Ba", 0.3883, 0.3032, 0.5355], ["Ba", 0.2126, 0.6141, 0.5673], ["O", 0.2205, 0.8377, 0.879], ["O", 0.5911, 0.192, 0.6545], ["Ba", 0.4708, 0.6344, 0.6991], ["O", 0.577, 0.8369, 0.7195], ["O", 0.5872, 0.3771, 0.453], ["O", 0.0181, 0.7698, 0.9543], ["O", 0.7393, 0.2434, 0.3861], ["Ba", 0.7712, 0.2797, 0.9485], ["O", 0.3868, 0.3747, 0.3568], ["Ba", 0.995, 0.9948, 0.9341], ["O", 0.2882, 0.3389, 0.5911], ["O", 0.6335, 0.2845, 0.8955], ["Ba", 0.1884, 0.7057, 0.4817], ["O", 0.8967, 0.8919, 0.6973], ["Ba", 0.1368, 0.3427, 0.9169], ["O", 0.0235, 0.0567, 0.3839], ["Ba", 0.6376, 0.0691, 0.7918], ["O", 0.9833, 0.0459, 0.824], ["O", 0.2448, 0.2208, 0.3913], ["Ba", 0.79, 0.4004, 0.671], ["Ba", 0.9883, 0.8922, 0.5887], ["Ba", 0.6968, 0.031, 0.6952], ["Ba", 0.4995, 0.2436, 0.4023], ["Ba", 0.0873, 0.3684, 0.4876], ["O", 0.1695, 0.166, 0.5228], ["Ba", 0.7769, 0.021, 0.4099], ["O", 0.1855, 0.9392, 0.7064], ["Ba", 0.0615, 0.2744, 0.8267], ["O", 0.3456, 0.8512, 0.3604], ["Ba", 0.7129, 0.2396, 0.49], ["O", 0.9268, 0.2334, 0.4637], ["O", 0.774, 0.9819, 0.9105], ["O", 0.6042, 0.3831, 0.5407], ["Ba", 0.0927, 0.3798, 0.7193], ["Ba", 0.2435, 0.7467, 0.939], ["O", 0.5193, 0.5287, 0.8641], ["O", 0.1153, 0.8202, 0.5413], ["Ba", 0.7869, 0.7123, 0.7292], ["Ba", 0.5754, 0.569, 0.501], ["O", 0.9015, 0.4157, 0.3607], ["Ba", 0.3697, 0.1515, 0.6239], ["Ba", 0.7994, 0.1298, 0.8631], ["Ba", 0.8013, 0.3711, 0.7591], ["O", 0.7284, 0.0067, 0.4754], ["O", 0.8995, 0.2231, 0.7118], ["Ba", 0.5076, 0.5048, 0.9299], ["O", 0.6366, 0.4704, 0.7167], ["O", 0.1546, 0.0467, 0.6043], ["Ba", 0.885, 0.5791, 0.5728], ["O", 0.4187, 0.3404, 0.9772], ["O", 0.0539, 0.6752, 0.615], ["Ba", 0.2228, 0.976, 0.4088], ["O", 0.5283, 0.7832, 0.9109], ["O", 0.7076, 0.2801, 0.8136], ["O", 0.1617, 0.0783, 0.9794], ["O", 0.7495, 0.7098, 0.391], ["Ba", 0.2767, 0.9851, 0.5471], ["O", 0.2661, 0.5159, 0.9504], ["O", 0.7709, 0.4296, 0.6084], ["Ba", 0.473, 0.2952, 0.7036], ["Ba", 0.5453, 0.0158, 0.9189], ["Ba", 0.9705, 0.0189, 0.4938], ["Ba", 0.6624, 0.93, 0.5347], ["Ba", 0.277, 0.0176, 0.8427], ["O", 0.2449, 0.2603, 0.6746], ["Ba", 0.129, 0.6413, 0.766], ["O", 0.6245, 0.121, 0.9816], ["O", 0.8395, 0.0608, 0.5591], ["Ba", 0.4466, 0.743, 0.8571], ["Ba", 0.9878, 0.7251, 0.4085], ["Ba", 0.0669, 0.248, 0.5745], ["Ba", 0.0293, 0.8305, 0.8346], ["Ba", 0.0147, 0.2754, 0.4042], ["O", 0.3748, 0.6105, 0.5225], ["O", 0.7421, 0.5059, 0.9525], ["O", 0.5908, 0.663, 0.9815], ["O", 0.526, 0.5533, 0.3828], ["Ba", 0.0691, 0.7303, 0.6775], ["O", 0.9366, 0.3215, 0.8785], ["O", 0.4837, 0.1033, 0.5617], ["Ba", 0.0757, 0.0825, 0.6714], ["O", 0.4345, 0.5662, 0.6403], ["O", 0.3218, 0.7311, 0.4324], ["Ba", 0.5181, 0.776, 0.4056]]}, "definitions": "The barrier for holes is the channel's valence edge less the insulator's, and that for electrons is the insulator's conduction edge less the channel's. By our own rule, the glass's valence edge passes over one filled level for every 20 anions, which in oxides usually puts it 0.2 to 0.7 eV under the highest, and with nitrogen can put it further. Its conduction edge passes over up to as many empty levels that are spread over fewer than ten atoms.", "run_times": ["r²SCAN and HSE06 on the channel's crystal in our DFT code (8 atoms): 15 s on 16 vCPUs (AMD EPYC).", "melt, quench and vibrations of the glass with PET-MAD, 6 runs (88 atoms): 935 to 1,506 s each on 4 vCPUs (AMD EPYC).", "r²SCAN relaxation of the glass in our DFT code, 6 runs (88 atoms): 201 to 2,735 s each on 16 vCPUs (AMD EPYC, Intel Xeon).", "levels of the glass in our DFT code, once with HSE06 and twice with dielectric-dependent PBE0, 6 runs (88 atoms): 299 to 526 s each on 16 vCPUs (AMD EPYC, Intel Xeon).", "melt and quench of the insulator on the channel with PET-MAD, 10 runs (202 atoms): 414 to 1,475 s each on 16 vCPUs (AMD EPYC, Intel Xeon).", "r²SCAN relaxation of the stack in our DFT code, 10 runs (202 atoms): 231 to 744 s each on 16 vCPUs (AMD EPYC, Intel Xeon)."]}